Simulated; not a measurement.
{"formula": "BaSr3Si2", "space_group": "Pmc2_1", "property": "piezoelectric response", "method": {"name": "r²SCAN, from the Berry phases and stresses of strained cells, the Born charges and the vibrations at Γ, at 0 K", "program": "dft", "known_error": "In our tests of r²SCAN on three crystals like wurtzite, d₃₃ was 2 to 20% from the measured one, and a soft crystal's coefficients, or those whose electrons' and atoms' parts largely cancel, can be much further off."}, "notes": ["The coefficients are the independent ones of one domain, in Voigt's notation, with x along a and y in the plane of a and b. e is for a held strain, and d for a free crystal. Both change sign in the inverted crystal."], "caution": "The crystal's structure or ground state is in some doubt; see the notes after the results.", "structure": {"cell": {"a": 5.198, "b": 9.618, "c": 8.353}, "sites": [["Ba", "2a", 0, 0.0756, 0], ["Sr", "2a", 0, 0.3314, 0.3726], ["Sr", "2b", 0.5, 0.174, 0.6678], ["Sr", "2b", 0.5, 0.4254, 0.0439], ["Si", "2a", 0, 0.3547, 0.7589], ["Si", "2b", 0.5, 0.1516, 0.2786]], "relaxed_in": "r²SCAN", "starting_structure": "a calculated one from the Alexandria database"}, "values": {"largest_longitudinal_e_C_per_m2": 0.29, "largest_longitudinal_d_pC_per_N": 7.8, "largest_shear_d_pC_per_N": 12.4, "size_of_hydrostatic_d_pC_per_N": 2.1, "largest_longitudinal_g_mV_m_per_N": 29.2, "largest_thickness_coupling_k2_percent": 0.5, "largest_shear_thickness_coupling_k2_percent": 1.0, "largest_clamped_film_e31f_C_per_m2": 0.3, "largest_harvesting_figure_GPa": 0.34, "e_C_per_m2": {"e15": 0.27, "e24": -0.07, "e31": 0.05, "e32": -0.2, "e33": 0.23}, "d_pC_per_N": {"d15": 11.4, "d24": -4.2, "d31": 1.7, "d32": -7.3, "d33": 7.7}, "elastic_constants_GPa": {"C11": 55.1, "C12": 22.3, "C13": 16.1, "C22": 53.1, "C23": 20.2, "C33": 45.2, "C44": 17.1, "C55": 24.1, "C66": 16.4}}, "ground_state": {"method": "r²SCAN", "program": "dft", "energy_above_hull_meV_per_atom": 4, "magnetic_order": "none"}, "notes_on_the_results": {"notes": ["The longitudinal e is largest in size along (x, y, z) = (0.68, 0.00, 0.73), at +0.29 C/m². Of that, −0.01 comes from the electrons with the atoms held, and +0.30 from the atoms' shifts.", "A plate's most nearly longitudinal thickness vibration has a coupling k² of up to 0.5%, with the plate's normal along (x, y, z) = (0.60, 0.00, 0.80). Along it, the static permittivity with the cell held is 31.4, and the stiffness against stretching is 55 GPa. A shear thickness vibration's k² is up to 1.0%, with the normal along a. Its motion is along (x, y, z) = (0.00, 0.00, 1.00), with an e of 0.27 C/m² in size and a stiffness at zero field of 24.1 GPa. The static permittivity along that normal is 34.9.", "In a film that its substrate holds in the plane, the transverse coefficient e₃₁,f, which is the charge on its faces for a stretch in the plane, is up to 0.30 C/m² in size, with the film's normal along c. With that normal, e₃₁,f is −0.30 C/m² for a stretch along (x, y, z) = (0.00, 1.00, 0.00), against −0.03 for one across that. Of the −0.30, +0.01 comes from the electrons with the atoms held, and −0.31 from the atoms' shifts. The harvesting figure e₃₁,f²/ε is up to 0.34 GPa, with the normal along c, where the film's relative permittivity is 29.6.", "In size, the largest longitudinal d is 7.8 pC/N, along (x, y, z) = (0.43, 0.00, 0.90). The largest voltage coefficient g of a plate with electrodes on its faces, which is d over the free crystal's permittivity, both along its normal, is 29.2 mV m/N, along c. The largest shear coefficient of any cut is 12.4 pC/N in size, with the field along (x, y, z) = (0.00, 0.54, 0.84), and the shear in a plane that contains the field. The hydrostatic coefficient, which is the polarisation that an equal pressure on all sides gives, is 2.1 pC/N in size. For a field along the polar axis, in whichever sense gives the larger result, the least of the three principal strain coefficients is −7.3 pC/N.", "The remaining notes are on the crystal's structure and ground state.", "In r²SCAN, a gap as narrow as this crystal's is often half the real one, or less."]}, "run_times": {"this_property": ["r²SCAN DFPT Γ-point phonons, permittivity and Born charges with their ground state (12 atoms, 90 k-points, further k-points of its own for the field's response): 2.2 min on 16 vCPUs (AMD EPYC).", "r²SCAN single point with Berry-phase polarisation, 7 runs (12 atoms, 270 k-points): 18 to 29 s each on 16 vCPUs (AMD EPYC), summing to 2.5 min.", "Together these used 75 vCPU-minutes."]}}